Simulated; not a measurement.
{"formula": "La2YPt9", "space_group": "R-3m", "property": "plasma frequency and Fermi velocity", "method": {"name": "r²SCAN", "program": "The DFT code and BoltzTraP2 26.3.1", "known_error": "In our tests on 28 metals, its plasma frequencies missed the measured ones by 13% in the median and were mostly too high, most of all in the magnets Fe and FeSn, at 1.7 and 2.6 times the measured."}, "notes": ["BoltzTraP2 interpolated the bands from 5538 irreducible k-points. The sums over the Fermi surface are at 300 K, without spin–orbit coupling. The plasma frequency is Drude's, unscreened. All electrons are taken to have one mean free path λ, which isn't calculated. Correlations that make electrons heavier are left out."], "structure": {"cell": {"a": 5.409, "c": 27.046}, "sites": [["La", "6c", 0, 0, 0.1388], ["Y", "3a", 0, 0, 0], ["Pt", "3b", 0, 0, 0.5], ["Pt", "6c", 0, 0, 0.3327], ["Pt", "18h", 0.1656, 0.8344, 0.2502]], "relaxed_in": "r²SCAN", "starting_structure": "a calculated one from the Alexandria database"}, "values": {"plasma_frequency_eV": 3.06, "rms_fermi_velocity_1e5_m_per_s": 2.72, "resistivity_times_mean_free_path_1e-16_ohm_m2": 16.5, "lowest_plasma_frequency_eV": 2.32, "highest_plasma_frequency_eV": 3.37, "resistivity_times_mean_free_path_along_best_axis_1e-16_ohm_m2": 14.1, "resistivity_times_mean_free_path_along_worst_axis_1e-16_ohm_m2": 24.8}, "ground_state": {"method": "r²SCAN", "program": "dft", "energy_above_hull_meV_per_atom": 65, "magnetic_order": "none"}, "notes_on_the_results": {"notes": ["The plasma frequency is 3.37 eV in the ab plane and 2.32 along c, with a root mean square of 3.06. On their own k-mesh, these sums have 0.92 states per eV and atom at the Fermi level.", "The resistivity times λ is 14.1 × 10⁻¹⁶ Ω m² in the ab plane and 24.8 along c, with a harmonic mean of 16.5."]}, "run_times": {"this_property": ["r²SCAN single point with band energies, 18 runs (12 atoms, 242 k-points): from 11 s (bands at 48 k-points) to 1.9 min (bands at 791 k-points) on 16 vCPUs, summing to 14 min.", "BoltzTraP2, band interpolation and Boltzmann transport, 5 runs (12 atoms, 9 bands): from 3 s (48 irreducible k-points) to 23 s (1,794 irreducible k-points) on 4 vCPUs (AMD EPYC), summing to 41 s.", "BoltzTraP2, band interpolation and Boltzmann transport (12 atoms, 9 bands, 5,538 irreducible k-points): 2.0 min on 32 vCPUs (AMD EPYC).", "Together these used 4.8 vCPU-hours."]}}